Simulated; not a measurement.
{"property": "core-level binding energies and their shifts (XPS)", "surface": "bare monoclinic ZrO₂(-111)", "species": "SiHCl3 (trichlorosilane), after a reaction on the surface. It is split into Cl2HSi (bonded to the surface's O and Zr) and Cl (bonded to the surface's Zr). Within the adsorbate 1 Si–Cl bond opened.", "structure_from": "r²SCAN+rVV10 in our DFT code relaxed it, after a search with a learned potential. That search was for the whole adsorbate and met this product on the way, so other products may lie lower, and the barrier to it wasn't calculated. In that functional it lies at -2.90 eV from the clean slab and the free adsorbate.", "series": ["Core levels of the products of the adsorption of the chlorosilanes on bare monoclinic ZrO₂(-111), changing the number of Cl", "Core levels of the products of the adsorption of SiHCl3 on bare oxides, changing the oxide", "Core levels of the products of the adsorption of SiHCl3 on monoclinic ZrO₂(-111), changing how the surface is ended"], "slab": "The slab was cut from the bulk crystal, with 3 trilayers, of which the lowest is held. Its back is bare and relaxed. Here its cell has 72 O, 36 Zr, Si, H and 3 Cl in all, on 1.33 nm², which makes 0.75 of the added species per nm².", "definition": "A binding energy is the energy that takes one electron out of that atom's core shell, with the other electrons relaxed and the nuclei held, as in the main line of an X-ray photoelectron spectrum (XPS). It counts from the clean face's vacuum level, with the substrate's own lines held where they are on the clean face, as spectra are aligned in practice. A measured spectrum counts from the sample's Fermi level, and so lies several eV lower, so it's the distances between the lines here, the substrate's included, that compare with one. A shift is this line less the other, so that a positive one is a higher binding energy. Its initial-state part is the change in the depth of the shell's Kohn–Sham level without a hole, and its final-state part is the rest, which is negative where the hole is better screened. Satellites, multiplets and vibrations are left out.", "method": "Plane-wave PAW DFT in VASP 6.6.1, in r²SCAN, HSE06 and PBEsol, all on that one structure, with a cutoff of 450 eV, real-space projectors, Gaussian smearing of 0.05 eV, the Γ point, and the Coulomb kernel cut off across the vacuum. The PAW files are O, Zr_sv, Si_GW, H and Cl_GW. Each energy is the difference of two self-consistent total energies, with and without the hole (ΔSCF). The hole is spherical and has no spin, and the rest of the core is frozen. The runs have no spin. The electron leaves the slab. Our own classical correction turns the thin slab, with a hole in every cell, into a thick solid with one hole. It treats the hole as a charge in a layered dielectric (after Komsa and Pasquarello, Phys. Rev. Lett. 110, 095505, 2013), whose permittivity is the slab's own answer to a field in r²SCAN. With a hole the bands' fillings are held, with few or no empty bands, so VASP's warnings of too few bands and of their order are expected. The energy is minimised until a step gains under 3 meV, or for at most 16 steps (twice, if those still gain over 30), in PBEsol from the ground state's orbitals, and then in each other functional from the last one's. That aims at the state which grows out of the ground state, though where the hole pulls an empty level down, electrons can drift into it. Charges are Bader's, from critic2, and count the hole's own. They're only a rough guide to a shift, since a hole makes its atom's basin swell, and the border between two atoms of one element moves easily. So a species' gain of Bader electrons overstates what the hole draws from the slab, most of all where its atom is bonded to the surface. A bond here is a distance within about 0.4 Å of the sum of two covalent radii. For H that is 0.3 Å, so a line's fragment may be named without an H that bridges to the surface.", "scale": "The calculation gives only differences, so each functional is made to match one measured line of each element, which no shift depends on: Si 2p3/2 at 107.1 eV in SiH4 gas (our estimate from the 107.3 eV that Ozaki et al., 2016 give for Si 2p, which we take for the doublet's centre); Cl 2p3/2 at 207.39 eV in HCl gas (as given by Beach, 1985); Zr 3d5/2 at 178.8 eV from the Fermi level in zirconium (as given by the X-Ray Data Booklet), with HSE06 made to match r²SCAN on ZrCl4 gas instead; O 1s at 539.9 eV in H2O gas (as given by Ozaki et al., 2016). ", "known_errors": "Our lab check was on OH, water and small molecules on oxides, half of them on TiO₂. r²SCAN missed 14 measured shifts between two lines of one element in one sample by 0.30 eV on average, or 11% of their mean size (HSE06 by 0.31 eV and PBEsol by 0.29 eV), and by 1.1 at most, and had the right sign in 14 of the 14 of 0.2 eV or more. It missed 4 distances between lines of unlike elements by 0.34 eV on average, or 0.16% (HSE06 by 0.26 eV and PBEsol by 0.53 eV), and by 0.5 at most. That met our own marks. It had no case like this one, with such a species on this sort of substrate, so these values' errors may be larger. A transition metal's own line in a compound is less sure: r²SCAN missed 6 measured shifts of Ti, Cr, Fe and Co between gases by 0.45 eV on average, or 18% (HSE06 by 0.30 eV). The scale of Zr is set in a metallic crystal, and carries over to other materials less well. On such scales r²SCAN's binding energies of gases were off from measurements by -0.1 to +0.1 eV for Sn, -1.2 to -0.3 eV for Ti, -1.1 to -0.3 eV for Cr, +0.3 to +0.4 eV for Fe and +0.2 to +0.9 eV for Co (at most 0.3%), and no other element was tested. A distance between such a line and another element's has that error too, and shifts between like compounds should be surer. On the molecules by which we chose the PAW files, r²SCAN's shifts differed on average from those of all-electron PySCF, whose whole core relaxes, by 0.18 eV for Si (7%; 6 molecules; 0.11 eV in the final-state part alone), 0.09 eV for Cl (3%; 7 molecules; 0.03 eV in the final-state part alone), 0.05 eV for Zr (2%; 4 molecules; 0.05 eV in the final-state part alone) and 0.03 eV for O (2%; 8 molecules; 0.05 eV in the final-state part alone). In tests on a few insulators and semiconductors, a line moved by 0.03 eV on average and 0.16 at most with the holes twice as far apart, at the same coverage (21 holes, in PBEsol); by 0.03 eV on average and 0.10 at most with a thicker slab (9 holes, in PBEsol); by 0.01 eV on average and 0.08 at most with a finer k-mesh (15 holes, in PBEsol); by 0.03 eV on average and 0.13 at most with a cutoff of 600 eV and exact projectors (9 holes, in r²SCAN). Between our thin slabs of one compound, the distance of the substrate's own lines from each other varies by up to about 0.4 eV (0.7 in SrTiO₃). No shift of a surface species from a free molecule was checked against measurements, and such a one also has the error of the face's vacuum level. The lines are for this coverage, and include the field of the species in the other cells. In three PBEsol tests outside metals, a quarter of the coverage moved a line by 0.14 to 0.37 eV, or 14 to 27% of the species' change to the vacuum level. A line also depends on its structure: bonds 0.02 Å shorter moved one molecule's Hf 4f by 0.22 eV.", "substrate": {"about": "Its own lines are of a hole on one atom near the clean slab's middle, which is only 4 Å under its outermost atoms, moved by their initial-state shifts to the mean of that element's atoms there.", "binding_energy_eV": {"Zr 3d5/2": {"r²SCAN": 186.73, "HSE06": 186.76, "PBEsol": 186.43}, "O 1s": {"r²SCAN": 535.15, "HSE06": 535.18, "PBEsol": 535.34}}, "standard_deviation_of_those_atoms'_levels_in_r²SCAN_eV": {"Zr": 0.09, "O": 0.29}, "electronic_permittivity_in_the_slab's_middle_in_r²SCAN": 4.9, "change_of_the_vacuum_level_from_the_clean_face's_in_r²SCAN_eV": 0.01}, "lines": [{"line": "Si 2p3/2", "atom": "Si1", "which_is": "Si in Cl2HSi, bonded to H and 2 Cl, and to O of the surface", "atoms_like_it_with_itself": 1, "bond_lengths_ang": {"H": [1.46], "Cl": [2.08, 2.09], "surface O": [1.6]}, "height_over_the_clean_face's_outermost_heavy_atom_ang": 1.6, "binding_energy_eV": {"r²SCAN": 108.19, "HSE06": 108.31, "PBEsol": 108.0}, "shifts": [{"from": "free SiHCl3's Si bonded to H and 3 Cl", "eV": {"r²SCAN": -1.36, "HSE06": -1.3, "PBEsol": -1.39}, "initial-state_part_in_r²SCAN_eV": -0.19, "final-state_part_in_r²SCAN_eV": -1.17}], "in_r²SCAN": {"bader_charge_without_and_with_the_hole_e": [2.9, 2.44], "species'_gain_of_bader_electrons_with_the_hole": 0.33, "correction_for_the_hole's_images_already_included_eV": 2.56}}, {"line": "Cl 2p3/2", "atom": "Cl2", "which_is": "Cl, bonded to 2 Zr of the surface", "atoms_like_it_with_itself": 1, "bond_lengths_ang": {"surface Zr": [2.64, 2.95]}, "height_over_the_clean_face's_outermost_heavy_atom_ang": 0.9, "binding_energy_eV": {"r²SCAN": 203.33, "HSE06": 203.35, "PBEsol": 203.4}, "shifts": [{"from": "free SiHCl3's Cl bonded to Si", "eV": {"r²SCAN": -3.28, "HSE06": -3.25, "PBEsol": -3.19}, "initial-state_part_in_r²SCAN_eV": -1.43, "final-state_part_in_r²SCAN_eV": -1.85}], "in_r²SCAN": {"bader_charge_without_and_with_the_hole_e": [-0.73, 0.0], "species'_gain_of_bader_electrons_with_the_hole": 0.23, "correction_for_the_hole's_images_already_included_eV": 2.39}}, {"line": "Cl 2p3/2", "atom": "Cl3", "which_is": "Cl in Cl2HSi, bonded to Si, and to Zr of the surface", "atoms_like_it_with_itself": 2, "bond_lengths_ang": {"Si": [2.09], "surface Zr": [3.01]}, "height_over_the_clean_face's_outermost_heavy_atom_ang": 2.0, "binding_energy_eV": {"r²SCAN": 205.55, "HSE06": 205.59, "PBEsol": 205.5}, "shifts": [{"from": "free SiHCl3's Cl bonded to Si", "eV": {"r²SCAN": -1.06, "HSE06": -1.01, "PBEsol": -1.09}, "initial-state_part_in_r²SCAN_eV": 0.27, "final-state_part_in_r²SCAN_eV": -1.33}], "in_r²SCAN": {"bader_charge_without_and_with_the_hole_e": [-0.75, 0.01], "species'_gain_of_bader_electrons_with_the_hole": 0.16, "correction_for_the_hole's_images_already_included_eV": 2.62}}, {"line": "Zr 3d5/2", "atom": "Zr4", "which_is": "surface Zr bonded to 6 O, and to Cl of the species", "atoms_like_it_with_itself": 4, "bond_lengths_ang": {"O": [2.05, 2.14, 2.15, 2.18, 2.21, 2.21], "species Cl": [2.64]}, "height_over_the_clean_face's_outermost_heavy_atom_ang": -1.3, "binding_energy_eV": {"r²SCAN": 186.82, "HSE06": 186.85, "PBEsol": 186.5}, "shifts": [{"from": "the substrate's own line", "eV": {"r²SCAN": 0.09, "HSE06": 0.09, "PBEsol": 0.07}, "initial-state_part_in_r²SCAN_eV": 0.08, "final-state_part_in_r²SCAN_eV": 0.01}], "in_r²SCAN": {"bader_charge_without_and_with_the_hole_e": [2.63, 2.66], "range_of_the_like_atoms'_initial-state_shifts_from_this_one_eV": [-0.2, 0.16], "correction_for_the_hole's_images_already_included_eV": 2.18}}, {"line": "O 1s", "atom": "O5", "which_is": "surface O bonded to 2 Zr, and to Si of the species", "atoms_like_it_with_itself": 1, "bond_lengths_ang": {"Zr": [2.2, 2.29], "species Si": [1.6]}, "height_over_the_clean_face's_outermost_heavy_atom_ang": 0.1, "binding_energy_eV": {"r²SCAN": 536.68, "HSE06": 536.69, "PBEsol": 536.73}, "shifts": [{"from": "the substrate's own line", "eV": {"r²SCAN": 1.53, "HSE06": 1.52, "PBEsol": 1.39}, "initial-state_part_in_r²SCAN_eV": 0.68, "final-state_part_in_r²SCAN_eV": 0.85}], "in_r²SCAN": {"bader_charge_without_and_with_the_hole_e": [-1.52, -0.89], "correction_for_the_hole's_images_already_included_eV": 2.39}}], "agreement_of_the_functionals": {"shifts_whose_sign_they_agree_on": 4, "shifts_whose_sign_they_disagree_on": 0, "other_shifts_within_0.1_eV_of_zero_in_one_or_more": 1, "their_mean_span": "0.08 eV, or 6% of the shifts' mean size"}, "clean_face's_top_atoms'_binding_energies_in_r²SCAN_eV": ["O bonded to 2 Zr, 0.0 Å deep: 534.21", "Zr bonded to 6 O, 1.4 Å deep: 186.75", "O bonded to 3 Zr, 0.4 Å deep: 534.88", "Zr bonded to 7 O, 1.4 Å deep: 186.50", "O bonded to 4 Zr, 2.1 Å deep: 535.05", "O bonded to 3 Zr, 0.9 Å deep: 534.73", "O bonded to 3 Zr, 2.5 Å deep: 534.99"], "structure": {"about": "In Å, with z along the outward normal. The atoms with lines are numbered, and the rest of the species and the slab's nearest atoms follow.", "cell_ang": [[11.97, 0.0, 0.0], [-4.981, 11.115, 0.0], [0.0, 0.0, 22.0]], "atoms": ["Si1 0.00 0.00 0.00", "Cl2 2.20 -2.37 -0.67", "Cl3 -1.43 1.46 0.45", "Zr4 1.53 -3.58 -2.92", "O5 0.47 0.48 -1.45", "H 1.00 0.00 1.06", "Cl -1.01 -1.81 0.10", "O -0.41 -4.09 -2.50", "O 1.88 -5.60 -3.53", "O 2.75 -2.01 -3.75", "O 3.57 -4.13 -2.37", "Zr 1.68 -0.22 -3.16", "O 1.11 -3.68 -5.10", "O 0.30 -1.74 -3.05", "Zr -1.18 1.65 -2.55", "O -0.08 0.88 -4.04", "O 0.28 3.19 -2.44", "O -2.27 -0.23 -2.19", "Zr 4.58 -2.13 -2.40", "O 3.47 -0.14 -2.11", "Zr -1.67 -2.35 -2.75", "O 2.58 1.79 -3.56", "O 2.76 -7.62 -2.08", "Zr 2.24 -5.52 -5.62", "Zr 2.42 -2.09 -5.90", "Zr 4.00 -6.08 -2.77", "O 3.55 -3.95 -5.81", "O -2.88 -3.92 -2.05"]}, "run_times": ["the ground state of a slab in VASP, in PBEsol and then r²SCAN and then HSE06, with its answer to a field (113 atoms): 3,945 s on 16 vCPUs (AMD EPYC).", "a core hole of a slab in VASP, in PBEsol and then r²SCAN and then HSE06, 5 runs (113 atoms): 1,536 to 1,975 s each on 16 vCPUs (AMD EPYC, Intel Xeon)."]}